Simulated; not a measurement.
{"formula": "Sc3Ir2Pt", "space_group": "P4/mmm", "property": "Bader charges", "method": {"name": "r²SCAN, with Bader's analysis of the density", "program": "our DFT code", "known_error": "In our tests on over 100 crystals, our DFT code's and VASP's mean charges of an element differed by 0.01 e in the median, and by about 0.3 e at most, in perchlorates, where our DFT code's match a calculation with all the electrons."}, "notes": ["A Bader charge is not an oxidation state: in a salt it's usually smaller, and in an alloy it also counts how the atoms share the space.", "Our own script averages the atoms' charges, and gives any maximum of the density on a bond between two like atoms of a non-metal or metalloid to those atoms.", "Electrons between the atoms, as in an electride, count as an atom's unless the density has a maximum there.", "The values leave out spin–orbit coupling."], "structure": {"cell": {"a": 3.176, "c": 10.081}, "sites": [["Sc", "1a", 0, 0, 0], ["Sc", "2g", 0, 0, 0.3287], ["Ir", "2h", 0.5, 0.5, 0.1659], ["Pt", "1d", 0.5, 0.5, 0.5]], "relaxed_in": "r²SCAN", "starting_structure": "a calculated one from the Alexandria database"}, "values": {"mean_charges_e": {"Sc": 1.65, "Ir": -1.69, "Pt": -1.56}, "mean_basin_volumes_Å3": {"Sc": 9.7, "Ir": 24.2, "Pt": 24.3}}, "ground_state": {"method": "r²SCAN", "program": "our DFT code", "energy_above_hull_meV_per_atom": 9, "magnetic_order": "none"}, "run_times": {"this_property": ["Our DFT code, r²SCAN single point with Bader charges (6 atoms, 864 k-points): 13 s on 4 vCPUs (AMD EPYC)."]}}